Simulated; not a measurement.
{"formula": "V3Si2O8", "space_group": "Pc", "property": "dielectric response", "method": {"name": "r²SCAN+U (U = 1 eV on V) finite displacements for the vibrations and the Born charges, by forces and Berry phases, and HSE06 perturbation theory for the electronic permittivity, at 0 K, in its magnetic order and averaged over that order's domains", "program": "dft", "known_error": "In our tests of this method on magnetic insulators in which HSE06 gave a value, most of them with a U, the electronic permittivity was typically 5% from the measured one (12 crystals, whose mean errors reached 10%), and the static one typically 7% (15, many measured at room temperature, whose mean errors reached 21%)."}, "notes": ["Perturbation theory here doesn't take r²SCAN with spin, so the electronic permittivity is HSE06's, on the same structure.", "The indices and the reflectance, at normal incidence, hold well below the gap and above the vibrations, and the polarisability is by Clausius and Mossotti's relation. A single permittivity is a mean over directions, and the single index and the reflectance follow from the mean electronic permittivity. The principal indices are listed lowest first, and the birefringence is their spread.", "Tensors have x along a and y in the plane of a and b, and a Born tensor is that of the atom at its site's listed position, with a row for each direction of the field. An element's sites are numbered in the structure's order.", "The listed frequencies are harmonic, at Γ and transverse, with each degenerate set given once. Stability away from Γ wasn't calculated.", "The static permittivity is for a cell that keeps its shape, so it leaves out any part from a piezoelectric strain.", "The remaining notes are on the crystal's structure and ground state.", "In our tests on oxides, the gap in r²SCAN with a U missed measured ones by 0.5 eV on average, and was about as often too wide as too narrow.", "r²SCAN+U can choose the wrong magnetic order, or give one to a crystal that really has none.", "With a U, an order of the d orbitals can distort a crystal far more than it really does."], "caution": "Some of these results are doubtful; see the notes after them.", "values": {"static_permittivity": 19.9, "electronic_permittivity": 5.51, "ionic_permittivity": 14.4, "refractive_index": 2.35, "principal_refractive_indices": [1.944, 2.461, 2.586], "birefringence": 0.642, "reflectance_below_the_gap": 0.162, "electronic_polarisability_Å3_per_formula_unit": 18.8, "static_permittivity_tensor": [[27.6, 0, -4.42], [0, 23.7, 0], [-4.42, 0, 8.46]], "electronic_permittivity_tensor": [[5.62, 0, -0.9], [0, 6.69, 0], [-0.9, 0, 4.22]], "born_charges_e": [{"site": "V1", "mean": 4.3, "tensor": [[4.35, -0.66, -0.3], [-1.57, 5.6, 0.32], [-0.65, 0.18, 2.95]]}, {"site": "V2", "mean": 0.94, "tensor": [[0.38, -2.35, -0.15], [-2.14, 0.03, 1.28], [0.22, 0.79, 2.42]]}, {"site": "V3", "mean": 3.46, "tensor": [[3.97, 0.46, -0.76], [1.93, 3.53, -0.27], [-0.61, -0.11, 2.88]]}, {"site": "Si1", "mean": 3.89, "tensor": [[4.54, -2.34, 0.41], [0.3, 3.68, -1.27], [-0.04, 0.56, 3.46]]}, {"site": "Si2", "mean": 3.97, "tensor": [[4.01, -1.91, 0.31], [0.89, 4.39, -1.12], [0.22, 0.38, 3.51]]}, {"site": "O1", "mean": -2.01, "tensor": [[-2.74, 1.99, 1.09], [-0.96, -1.42, 0.05], [0.83, -1.08, -1.86]]}, {"site": "O2", "mean": -2.27, "tensor": [[-1.23, 1.2, -0.47], [-0.43, -3.62, 0.58], [0.1, 0.06, -1.96]]}, {"site": "O3", "mean": -1.46, "tensor": [[-1.11, -0.53, -0.01], [-1.32, -1.54, 0.6], [-0.55, -0.15, -1.73]]}, {"site": "O4", "mean": -2.2, "tensor": [[-1.45, 0.46, 0.17], [-1.06, -3.29, 0.16], [-0.43, -0.53, -1.85]]}, {"site": "O5", "mean": -2.39, "tensor": [[-1.08, 1.47, 0.09], [-0.42, -3.86, 1.12], [0.08, -0.04, -2.22]]}, {"site": "O6", "mean": -1.33, "tensor": [[-1.67, 2.35, 0.82], [0.27, -0.55, -0.24], [0.4, -1.21, -1.75]]}, {"site": "O7", "mean": -2.37, "tensor": [[-3.58, 1.11, -0.58], [0.58, -1.59, -0.19], [0.06, 0.13, -1.95]]}, {"site": "O8", "mean": -2.55, "tensor": [[-4.39, 1.32, -0.61], [1.55, -1.37, -0.6], [0.39, 0.02, -1.9]]}], "infrared_active_frequencies_cm-1": [125, 128, 166, 173, 173, 206, 212, 221, 226, 235, 239, 240, 245, 245, 251, 253, 267, 284, 302, 310, 317, 335, 345, 346, 353, 353, 362, 363, 375, 383, 390, 393, 395, 404, 412, 413, 422, 435, 436, 441, 453, 455, 467, 473, 474, 489, 508, 518, 523, 536, 541, 550, 557, 558, 564, 574, 587, 597, 602, 732, 737, 773, 775, 856, 861, 863, 877, 884, 890, 897, 899, 908, 914, 917, 933], "permittivity_that_each_adds": [4.77, 3.07, 0.6, 0.0, 0.0, 0.03, 0.02, 0.0, 0.17, 0.01, 0.0, 0.05, 0.01, 0.04, 0.03, 0.02, 0.26, 0.01, 0.29, 0.01, 0.08, 0.08, 0.16, 0.11, 0.02, 0.3, 0.36, 0.07, 0.22, 0.0, 0.01, 0.02, 0.0, 0.03, 0.0, 0.01, 0.0, 0.07, 0.32, 0.07, 0.09, 0.31, 0.04, 0.41, 0.1, 0.01, 0.01, 0.01, 0.02, 0.0, 0.02, 0.06, 0.09, 0.02, 0.04, 0.21, 0.0, 0.0, 0.01, 0.11, 0.2, 0.08, 0.03, 0.0, 0.3, 0.01, 0.06, 0.0, 0.11, 0.27, 0.19, 0.11, 0.02, 0.08, 0.02], "other_optical_frequencies_cm-1": [], "highest_polar_longitudinal_frequency_cm-1": 1060}, "structure": {"cell": {"a": 6.258, "b": 8.033, "c": 5.877, "beta": 117.11}, "sites": [["V", "2a", 0, 0.0003, 0], ["V", "2a", 0.2698, 0.2537, 0.3781], ["V", "2a", 0.5235, 0.4975, 0.2573], ["Si", "2a", 0.012, 0.3614, 0.7508], ["Si", "2a", 0.5136, 0.135, 0.0011], ["O", "2a", 0.0246, 0.2456, 0.5284], ["O", "2a", 0.0277, 0.2455, 0.9855], ["O", "2a", 0.2493, 0.4912, 0.867], ["O", "2a", 0.275, 0.0038, 0.8875], ["O", "2a", 0.5043, 0.2501, 0.7708], ["O", "2a", 0.5088, 0.2478, 0.228], ["O", "2a", 0.7586, 0.022, 0.1228], ["O", "2a", 0.7694, 0.4737, 0.6337]], "relaxed_in": "r²SCAN+U (U = 1 eV on V)", "starting_structure": "a calculated one from the Alexandria database"}, "ground_state": {"method": "r²SCAN+U", "program": "dft", "energy_above_hull_meV_per_atom": 26, "magnetic_order": "antiferromagnetic"}, "notes_on_the_results": {"notes": ["Of the 14.4 that the ions add to the mean permittivity, 4.77 comes from the vibration at 125 cm⁻¹ (kinetic energy 58% V, 31% O and 12% Si) and 3.07 from that at 128 cm⁻¹ (61% V, 27% O and 12% Si). The polar vibrations' mean frequency, weighted by what each adds and taken over inverse squares, is 162 cm⁻¹.", "The lowest optical vibration's kinetic energy is 58% V, 31% O and 12% Si, and the highest one's 59% O and 40% Si.", "Where the gap without exact exchange is narrow or closed, as it is here, HSE06's electronic permittivity can be far off.", "For comparison, the crystal was relaxed again and calculated wholly in PBEsol, with a U of 2.4 eV on V. Its volume there is 0.4% smaller. Its gap on the k-mesh is then 0.65 eV. That gives a mean electronic permittivity of 6.69 and a static one of 17.9, with the lowest vibration at 127 cm⁻¹. That relaxation, and any run in PBEsol with phonons or Berry phases, count in this record's times, but not in its values.", "The remaining notes are on the crystal's structure and ground state.", "The crystal's relaxation began in space group Cmce with 26 atoms in the primitive cell, and didn't keep that symmetry."]}, "run_times": {"this_property": ["r²SCAN+U finite-difference Γ-point phonons with their ground state (26 atoms, 168 k-points, spin-polarised): 1.8 h on 16 vCPUs (AMD EPYC).", "r²SCAN+U single point with Berry-phase polarisation, 157 runs (26 atoms, 210 k-points, spin-polarised): 68 s to 1.8 min each on 16 vCPUs (AMD EPYC), summing to 3.7 h.", "HSE06 single point (26 atoms, 48 k-points, spin-polarised): 36 min on 16 vCPUs (AMD EPYC).", "HSE06 DFPT permittivity and Born charges with their ground state (26 atoms, 48 k-points, further k-points of its own for the field's response, spin-polarised): 15 min on 32 vCPUs (AMD EPYC).", "PBEsol+U single point, 3 runs (26 atoms, spin-polarised): from 31 s (48 k-points) to 3.1 min (192 k-points) on 4 vCPUs, summing to 4.3 min.", "PBEsol+U search for the lowest filling of the orbitals (26 atoms, 12 k-points, spin-polarised, light settings): 82 s on 4 vCPUs (Intel Xeon 6975P-C).", "PBEsol+U relaxation (26 atoms, 80 k-points, spin-polarised, 10 steps): 6.8 min on 4 vCPUs (Intel Xeon Platinum 8488C).", "PBEsol+U relaxation (26 atoms, 144 k-points, spin-polarised, 2 steps): 5 s on one H100 GPU.", "PBEsol+U single point with band energies (26 atoms, 144 k-points, bands at 276 k-points, spin-polarised): 2.1 min on 16 vCPUs (AMD EPYC).", "PBEsol+U single point with band energies, 2 runs (26 atoms, 144 k-points, spin-polarised): 76 s (bands at 15 k-points) and 1.7 min (bands at 53 k-points) on 4 vCPUs.", "PBEsol+U DFPT Γ-point phonons, permittivity and Born charges with their ground state (26 atoms, 144 k-points, further k-points of its own for the field's response, spin-polarised): 22 min on 16 vCPUs (AMD EPYC).", "Together these used 113 vCPU-hours and 5 s of an H100."]}}